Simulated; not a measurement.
{"formula": "Zn2P2O7", "space_group": "C2/m", "property": "point defect", "of": {"defect": "S on O's site", "site": ["O", "8j", 0.2224, 0.153, 0.222]}, "method": {"name": "HSE06 supercell at one k-point, with the atoms held where r²SCAN left them after a search in PBEsol, and corrected for its size", "program": "VASP 6.6.1, with our DFT code for the band gap and the permittivities, and pydefect 0.10.1 for the correction", "known_error": "This sort of defect wasn't checked systematically, but donors' levels deeper than 0.1 eV were 0.3 eV from measured ones on average, and anion vacancies' 0.5 eV."}, "notes": ["An electron that might trap itself beside it wasn't sought. Only the nearest neighbours are listed, so longer bonds may be left out.", "The remaining notes are on the crystal's structure and ground state.", "A real form can lie above another if it is made at high pressure or temperature. DFT can also misrank two forms, as r²SCAN puts rutile above anatase, and hcp Co above bcc.", "The gap in r²SCAN is typically 20 to 30% too narrow, by our tests."], "caution": "Some of these results are doubtful; see the notes after them.", "structure": {"cell": {"a": 6.563, "b": 8.263, "c": 4.513, "beta": 104.86}, "sites": [["Zn", "4g", 0, 0.3094, 0], ["P", "4i", 0.2157, 0, 0.4071], ["O", "2c", 0, 0, 0.5], ["O", "4i", 0.382, 0, 0.7136], ["O", "8j", 0.2224, 0.153, 0.222]], "relaxed_in": "r²SCAN", "starting_structure": "a calculated one from the Materials Project"}, "values": {"host_band_gap_eV": 5.93, "stable_charges": [2, 0, -2], "transition_levels": [{"charges": "+2/0", "above_valence_band_eV": 1.49, "below_conduction_band_eV": 4.44}, {"charges": "0/-2", "above_valence_band_eV": 5.04, "below_conduction_band_eV": 0.89}]}, "ground_state": {"method": "r²SCAN", "program": "our DFT code", "energy_above_hull_meV_per_atom": 10, "magnetic_order": "none"}, "notes_on_the_results": {"notes": ["Charges from +2 to −2 were calculated, in a supercell of 88 atoms whose images lie 9.7 Å apart. There, at one k-point, VASP relaxed 16 defect structures with PBEsol, and then, with r²SCAN, the best at each charge that the defect held. A relaxation stops, often at its first step in the second functional, once it is predicted to gain under 4 meV more in the first or 8 meV in the second, and that gain is counted. One that runs out of steps may have up to 50 meV left. The size correction (after Kumagai and Oba) uses a static permittivity of 8 to 27 by axis. Of three sites it is on the one that is lowest at a charge of 0, by 1.09 and 1.14 eV in PBEsol. Its other charges were started only there, and on another site its levels may differ.", "VASP then ran HSE06 on five of the defect's structures and on the perfect cell, with the atoms held. Those are the states that were stable in r²SCAN or might become so, and the hybrid hasn't tested any other charge. The valence-band top is the perfect cell's highest level, moved by r²SCAN's step from its k-point to the true top, and the gap of 5.9 eV is HSE06's by our DFT code.", "As the Fermi level rises through the gap, the defect's charge goes from +2 to 0, then −2. (+2/0) lies 1.49 eV above the valence-band top and 4.44 eV below the conduction-band bottom. It takes more than one electron at once (negative U), and there the charge +1 lies 0.25 eV higher. (0/−2) lies 5.04 eV above the valence-band top and 0.89 eV below the conduction-band bottom. It takes more than one electron at once (negative U), and there the charge −1 lies 1.04 eV higher.", "Counting from the valence-band top, the study from r²SCAN's energies, in the same gap, has (+2/0) at 1.42 eV; (0/−2) at 4.95 eV.", "At a charge of 0, it has 1 P at 2.00 Å and 2 Zn at 2.22 to 2.48 Å, where O had 1 P at 1.52 Å and 2 Zn at 2.01 to 2.31 Å, and lies 0.3 Å off the site. At a charge of −2, it has 1 P at 2.15 Å and 2 Zn at 2.20 to 2.32 Å, where O had 1 P at 1.52 Å and 2 Zn at 2.01 to 2.31 Å, and one O atom has moved 1.1 Å off its site. At a charge of +2, it has 1 O at 1.71 Å, where O had 1 P at 1.52 Å, and lies 0.5 Å off the site, and one O atom has moved 0.8 Å towards the defect's site.", "At a charge of +2, HSE06 leaves a force of 0.7 eV/Å, net of any in the perfect cell, on an atom, so that state might gain up to some tenths of an eV by relaxing.", "HSE06 often makes so wide a gap too narrow, by a few tenths of an eV or, in the widest, by over 2 eV, so levels may lie further from one edge or both than is given, and one just inside the true gap may be missed.", "The remaining notes are on the crystal's structure and ground state.", "The crystal lies 10 meV per atom above another structure of this formula, one from the Materials Project in space group Pbcm."]}, "run_times": {"this_property": ["Our DFT code, r²SCAN single point (11 atoms, 80 k-points): 6 s on 4 vCPUs (Intel Xeon).", "Our DFT code, HSE06 single point with band energies (11 atoms, 48 k-points, bands at 1 k-point): 12 s on 16 vCPUs (Intel Xeon).", "Our DFT code, r²SCAN single point with band energies (11 atoms, 192 k-points, bands at 4 k-points): 8 s on 4 vCPUs (Intel Xeon).", "Our DFT code, r²SCAN DFPT Γ-point phonons, permittivity and Born charges with their ground state (11 atoms, 80 k-points): 1.7 min on 16 vCPUs (Intel Xeon).", "pydefect, finite-size charge corrections, 21 runs: 2 to 4 s each on 4 vCPUs (Intel Xeon), summing to 50 s.", "Its runs, timed or not, include those on the perfect crystal, and the semilocal search for the defect's structures."]}}